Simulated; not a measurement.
{"formula": "BeAl2S4", "space_group": "I-42m", "property": "lattice thermal conductivity", "of": {"temperature_K": 600}, "method": {"name": "the phonons' Boltzmann equation with three-phonon, four-phonon and isotope scattering, and wave-like tunnelling between branches, on forces from r²SCAN", "program": "The DFT code, phono3py 4.13 and FourPhonon 1.3, with our own scripts for the force constants", "known_error": "In our test of r²SCAN near 300 K on 44 crystals that are bonded in three dimensions, it lay typically 13% above single crystals' measured values and 50% above polycrystals', and one in ten was off by a factor of 2."}, "notes": ["The conductivity is a mean over directions, for the perfect lattice as it is at 0 K, whether or not that survives to this temperature.", "The force constants were fitted to the forces in 148 randomly displaced supercells, with Born charges found by perturbation theory with r²SCAN.", "The strongest bonds set the cubic forces' share, which says little of a loosely held atom.", "The carriers' medians are weighted by the heat that each mode carries, and that of the free path needn't be the product of the other two. These medians follow whichever modes still carry the heat, so more scattering can raise them.", "Branches are counted from the lowest at each wavevector.", "The phonons' mesh has 1,694 wavevectors, and a listed mode's share of the heat is that of all its equivalent wavevectors together. The modes nearest Γ also stand for the longer waves that the mesh misses, so their shares, and those of the lowest frequencies, depend on the mesh.", "Tunnelling between branches is in the conductivity, and is left out of the shares of the heat and of the medians.", "The grains' walls are taken to scatter every phonon. The values by axis within one grain include tunnelling.", "The crystal is taken as perfectly ordered, and any mixing of its elements on one kind of site, as in a solid solution, would usually lower the conductivity, and greatly if their masses differ widely.", "Wavevectors q are in the reciprocal axes of the conventional cell.", "The remaining notes are on the crystal's structure and ground state.", "The gap in r²SCAN is typically 20 to 30% too narrow, by our tests."], "caution": "The crystal's structure or ground state is in some doubt; see the notes after the results.", "structure": {"cell": {"a": 5.167, "c": 10.083}, "sites": [["Be", "2a", 0, 0, 0], ["Al", "4d", 0, 0.5, 0.25], ["S", "8i", 0.2407, 0.2407, 0.1173]], "relaxed_in": "r²SCAN", "starting_structure": "a calculated one, made by putting other elements into a structure from the Materials Project or the Crystallography Open Database and relaxing it with the learned potential PET-OMat"}, "values": {"conductivity_W_per_m_K": 12, "conductivity_by_axis_W_per_m_K": {"a": 12, "b": 12, "c": 12}, "isotopically_pure_conductivity_W_per_m_K": 12, "conductivity_in_100_nm_grains_W_per_m_K": 7.2, "conductivity_by_axis_within_one_100_nm_grain_W_per_m_K": {"a": 7.1, "b": 7.1, "c": 7.4}, "frequency_below_which_heat_is_carried_in_100_nm_grains_cm-1": {"50%": 100, "90%": 199}, "percent_of_heat_by_the_lowest_three_branches_in_100_nm_grains": 75, "lattice_thermal_diffusivity_mm2_per_s": 5.9, "isochoric_heat_capacity_MJ_per_m3_K": 2.03, "heat_carriers": {"median_free_path_nm": 54, "median_speed_km_per_s": 3.8, "median_lifetime_ps": 13, "percent_of_heat_capacity_that_carries_half_the_heat": 1.4}, "frequency_below_which_heat_is_carried_cm-1": {"50%": 79, "90%": 177}, "percent_of_heat_by_frequency_cm-1": {"0 to 25": 4, "25 to 50": 20, "50 to 75": 22, "75 to 100": 19, "100 to 125": 14, "125 to 150": 6, "150 to 175": 4, "175 to 200": 4, "200 to 225": 2, "over 225": 4}, "percent_of_heat_by_branch": {"1": 31, "2": 27, "3": 26, "4": 2, "5": 2, "6": 3, "7 to 21": 9}, "modes_that_carry_the_most_heat": [{"branch": 3, "at": "q = (1/11, 0, 0)", "equivalent_wavevectors": 4, "frequency_cm-1": 37, "speed_km_per_s": 6.1, "lifetime_ps": 82, "percent_of_heat": 3.8}, {"branch": 3, "at": "q = (1/11, 0, 1/7)", "equivalent_wavevectors": 8, "frequency_cm-1": 53, "speed_km_per_s": 6.8, "lifetime_ps": 30, "percent_of_heat": 2.7}, {"branch": 2, "at": "q = (1/11, 0, 0)", "equivalent_wavevectors": 4, "frequency_cm-1": 28, "speed_km_per_s": 4.7, "lifetime_ps": 93, "percent_of_heat": 2.5}, {"branch": 3, "at": "q = (0, 0, 1/7)", "equivalent_wavevectors": 2, "frequency_cm-1": 31, "speed_km_per_s": 6.5, "lifetime_ps": 120, "percent_of_heat": 2.3}, {"branch": 1, "at": "q = (1/11, 0, 1/7)", "equivalent_wavevectors": 8, "frequency_cm-1": 24, "speed_km_per_s": 3.4, "lifetime_ps": 93, "percent_of_heat": 2.1}, {"branch": 2, "at": "q = (1/11, 0, 1/7)", "equivalent_wavevectors": 8, "frequency_cm-1": 37, "speed_km_per_s": 4.8, "lifetime_ps": 37, "percent_of_heat": 1.7}, {"branch": 3, "at": "q = (1/11, 1/11, 0)", "equivalent_wavevectors": 4, "frequency_cm-1": 59, "speed_km_per_s": 6.6, "lifetime_ps": 38, "percent_of_heat": 1.7}, {"branch": 1, "at": "q = (1/11, 0, 0)", "equivalent_wavevectors": 4, "frequency_cm-1": 26, "speed_km_per_s": 4.5, "lifetime_ps": 67, "percent_of_heat": 1.7}], "heat_capacity_weighted_anharmonic_linewidth_percent_of_frequency": 1.3, "cubic_forces_at_classical_thermal_displacements_percent_of_harmonic": 22, "four_phonon_percent_of_heat_carrying_phonons_scattering": 10, "tunnelling_percent_of_conductivity": 2}, "ground_state": {"method": "r²SCAN", "program": "dft", "energy_above_hull_meV_per_atom": 0, "magnetic_order": "none"}, "notes_on_the_results": {"notes": ["The conductivity would be 12% higher without four-phonon scattering, and 2% lower in the relaxation-time approximation.", "Our own correction for the longest sound waves, which phono3py's mesh samples poorly, gives 10% of the conductivity.", "By the fitted force constants, the lowest optical mode at Γ is 163 cm⁻¹, moving the atoms mostly perpendicular to c, with 78% of its kinetic energy on S and 20% on Al; and the lowest mode of the waves that double the cell, at q = (1/2, 0, 1/2), is 98 cm⁻¹, with 67% of its kinetic energy on S and 27% on Al. A mode can be low because its atoms are heavy, so these shares needn't show which atom is held most loosely.", "A separate calculation of its harmonic spectrum, by frozen waves, found no imaginary mode at its own wavevectors.", "The remaining notes are on the crystal's structure and ground state.", "Only estimates put some other structures of this formula higher, so one may still be lower. They rest partly on a stored DFT result in the DFT code's r²SCAN+rVV10, shifted by a fit to the scale of the DFT code's r²SCAN, and partly on a structure that a learned potential relaxed, and DFT didn't."]}, "run_times": {"this_property": ["Drawing of randomly displaced supercells: 1 s on 4 vCPUs (AMD EPYC).", "r²SCAN single point, 137 runs: from 5 s (28 atoms, 12 k-points) to 41 s (35 atoms, 12 k-points) on 4 vCPUs, summing to 32 min.", "r²SCAN single point, 15 runs (35 atoms): from 4 s to 14 s (both of those: 12 k-points) on 16 vCPUs, summing to 1.9 min.", "r²SCAN DFPT permittivity and Born charges with their ground state (7 atoms, 75 k-points, further k-points of its own for the field's response): 10 s on 4 vCPUs (Intel Xeon Platinum 8488C).", "phono3py and FourPhonon, phonon Boltzmann transport with three-phonon scattering and randomly sampled four-phonon processes, after a fit of force constants to given forces (7 atoms, 1,694 three-phonon q-points): 3.9 min on 16 vCPUs (AMD EPYC).", "Together these used 3.7 vCPU-hours."]}}